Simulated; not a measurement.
{"formula": "Mn3OF5", "space_group": "P-1", "property": "electric field gradients and quadrupole couplings", "method": {"name": "r²SCAN+U (U = 1.7 eV on Mn)", "program": "dft", "known_error": "In our tests on 74 crystals, none a known magnet or with a U, 83 quadrupole couplings lay typically 10% from the measured ones, but small ones can be far off, and in four salts with nearly degenerate d orbitals Fe's Mössbauer splittings were mostly 1.6 to 3 times too large."}, "notes": ["The gradients are for atoms at rest. Vzz is the tensor's principal value of largest size. A coupling is the size of eQVzz/h, for the isotope's tabulated quadrupole moment Q (Stone, IAEA, INDC(NDS)-0833, 2021). A site's number counts its element's sites in the structure's order.", "The gradients are those of the magnetic state, whose order, uneven filling of the orbitals or slight distortion can give a site a gradient or an asymmetry that the structure's symmetry forbids. Where it makes a site's atoms differ, the largest is given. An NQR line leaves out the hyperfine field of that order, which would split it.", "The remaining notes are on the crystal's structure and ground state.", "r²SCAN+U can choose the wrong magnetic order, or give one to a crystal that really has none."], "caution": "Some of these results are doubtful; see the notes after them.", "values": {"sites": {"Mn1": {"Vzz_1e21_V_per_m2": 2.7, "asymmetry": 0.58, "Vzz_axis": "at 90° to its shortest bond (to F)", "isotope": "55Mn", "quadrupole_coupling_size_MHz": 21.5, "highest_NQR_line_MHz": 6.11}, "Mn2": {"Vzz_1e21_V_per_m2": -4.07, "asymmetry": 0.52, "Vzz_axis": "towards a neighbouring O", "isotope": "55Mn", "quadrupole_coupling_size_MHz": 32.5, "highest_NQR_line_MHz": 9.3}, "Mn3": {"Vzz_1e21_V_per_m2": 3.4, "asymmetry": 0.8, "Vzz_axis": "at 74° to its shortest bond (to O)", "isotope": "55Mn", "quadrupole_coupling_size_MHz": 27.1, "highest_NQR_line_MHz": 7.4}, "Mn4": {"Vzz_1e21_V_per_m2": -2.95, "asymmetry": 0.31, "Vzz_axis": "along its bonds to F and O", "isotope": "55Mn", "quadrupole_coupling_size_MHz": 23.5, "highest_NQR_line_MHz": 6.93}, "O": {"Vzz_1e21_V_per_m2": -9.24, "asymmetry": 0.02, "isotope": "17O", "quadrupole_coupling_size_MHz": 5.72, "highest_NQR_line_MHz": 1.72}, "F1": {"Vzz_1e21_V_per_m2": -6.54, "asymmetry": 0.61}, "F2": {"Vzz_1e21_V_per_m2": 7.05, "asymmetry": 0.99}, "F3": {"Vzz_1e21_V_per_m2": -6.35, "asymmetry": 0.66}, "F4": {"Vzz_1e21_V_per_m2": -6.36, "asymmetry": 0.42}, "F5": {"Vzz_1e21_V_per_m2": -6.99, "asymmetry": 0.67}}}, "structure": {"cell": {"a": 5.747, "b": 5.795, "c": 7.594, "alpha": 72.64, "beta": 72.52, "gamma": 70.72}, "sites": [["Mn", "1a", 0, 0, 0], ["Mn", "1b", 0, 0, 0.5], ["Mn", "2i", 0.3242, 0.3201, 0.1747], ["Mn", "2i", 0.3721, 0.3014, 0.6598], ["O", "2i", 0.3267, 0.9855, 0.3428], ["F", "2i", 0.0616, 0.6168, 0.6627], ["F", "2i", 0.1076, 0.0905, 0.6972], ["F", "2i", 0.2459, 0.2236, 0.9588], ["F", "2i", 0.2995, 0.6807, 0.0053], ["F", "2i", 0.4289, 0.438, 0.3651]], "relaxed_in": "r²SCAN+U (U = 1.7 eV on Mn)", "starting_structure": "a calculated one from the Alexandria database"}, "ground_state": {"method": "r²SCAN+U", "program": "dft", "energy_above_hull_meV_per_atom": 39, "magnetic_order": "ferromagnetic", "kind_of_order_is_decided_in_this_method": false}, "notes_on_the_results": {"notes": ["By Löwdin's projections, Mn2's d orbitals hold 4.97 electrons, and dxy + dx²−y² − (dxz + dyz)/2 − dz² is +0.24, with z along the axis of Vzz; Mn3's d orbitals hold 5.10 electrons, and dxy + dx²−y² − (dxz + dyz)/2 − dz² is −0.04, with z along the axis of Vzz; Mn4's d orbitals hold 5.11 electrons, and dxy + dx²−y² − (dxz + dyz)/2 − dz² is +0.07, with z along the axis of Vzz. These counts move charge from anions to cations, so they compare only between sites with like neighbours, and to about 0.03 electron. A positive imbalance makes Vzz more positive, but uneven p orbitals, which aren't counted, often outweigh it.", "At O, F1, F2, F3, F4 and F5, a coarser mesh of k-points may change the gradient by up to a quarter, or by 0.04 × 10²¹ V/m² where it is small.", "Where the asymmetry is near 1, Vzz's sign and axis say little.", "The remaining notes are on the crystal's structure and ground state.", "Another structure of this formula, one from the Materials Project in space group C2/m, lies 17 meV per atom below the crystal.", "The magnetic order is undecided, since the lowest states are too close to rank with confidence.", "The electrons with a U may settle in several states, and this is the lowest that a search found in this cell.", "The crystal comes out as a metal with its U, which suits insulators: a U favours moments, and an order of charges or orbitals that would open a gap can be missed."]}, "run_times": {"this_property": ["r²SCAN+U single point with electric field gradients, 2 runs (18 atoms, spin-polarised): 2.9 min (840 k-points) and 3.5 min (432 k-points) on 16 vCPUs.", "r²SCAN+U single point (18 atoms, 432 k-points, spin-polarised): 3.0 min on 16 vCPUs (Intel Xeon).", "Together these used 2.5 vCPU-hours."]}}